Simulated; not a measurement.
{"formula": "AgIn4AlSe8", "space_group": "P-42m", "property": "relaxed structure and formation energy", "method": {"name": "r²SCAN+rVV10", "program": "dft"}, "notes": ["A learned potential took the relaxation's first steps, and DFT finished it. No distortion of lower symmetry was looked for, except any that an order of spins or orbitals brings, so the crystal may be unstable against one.", "The hull is built from a list of measured and predicted phases of these elements, in the same method. Most of those were relaxed by a learned potential and then loosely by DFT, which in a few left the potential's cell as it was.", "In our tests the cohesive energies of 22 transition metals missed by 0.4 eV per atom on average, and a compound carries its elements' errors in proportion.", "A label such as Se1 counts that element's sites, in the structure's order.", "The formation energy is relative to fcc Ag, fcc In, fcc Al and trigonal Se.", "Our list of phases has no other structure of this formula, so none was compared.", "r²SCAN+rVV10 puts Cu's and Ag's filled d levels too high, so such a compound's gap is typically 0.6 to 1.1 eV too narrow, and can close."], "values": {"formation_energy_eV_per_atom": -0.678, "energy_above_hull_meV_per_atom": 12, "cohesive_energy_eV_per_atom": 3.47, "band_gap_eV": 0.8, "gap_is_direct": false, "least_direct_gap_eV": 0.94, "density_g_per_cm3": 5.26, "volume_Å3_per_atom": 27.66, "magnetic_order": "none", "dimensions_of_bonding": 3, "is_polar": false, "nearest_neighbours_Å": {"Al–Se": 2.41, "In–Se": 2.56, "Ag–Se": 2.63}, "neighbours": {"Ag": "4 Se at 2.63 Å [AgSe₄ tetrahedron, angles 106 to 116°]", "In": "4 Se (2 at 2.56 and 2 at 2.66 Å) [InSe₄ tetrahedron, angles 101 to 114°]", "Al": "4 Se at 2.41 Å [AlSe₄ tetrahedron, angles 103 to 122°]", "Se1": "1 Al at 2.41 Å and 2 In at 2.66 Å", "Se2": "2 In at 2.56 Å and 1 Ag at 2.63 Å"}, "lowest_mixture_of_other_formulas": [{"formula": "AgIn5Se8", "space_group": "F-43m", "share_of_atoms": 0.667, "formation_energy_eV_per_atom": -0.63, "structure_is_by_analogy": true}, {"formula": "InAlSe3", "space_group": "P6_1", "share_of_atoms": 0.238, "formation_energy_eV_per_atom": -0.847, "structure_is_from": "the Materials Project"}, {"formula": "AgAlSe2", "space_group": "I-42d", "share_of_atoms": 0.095, "formation_energy_eV_per_atom": -0.712, "structure_is_from": "the Materials Project"}], "energy_above_that_mixture_meV_per_atom": 12}, "structure": {"cell": {"a": 5.8, "c": 11.512}, "sites": [["Ag", "1a", 0, 0, 0], ["In", "4m", 0, 0.5, 0.2527], ["Al", "1b", 0.5, 0.5, 0.5], ["Se", "4n", 0.2423, 0.2423, 0.3992], ["Se", "4n", 0.2727, 0.2727, 0.8792]], "relaxed_in": "r²SCAN+rVV10", "before_relaxation": {"source": "a calculated one, made by putting other elements into a structure from the Materials Project or the Crystallography Open Database and relaxing it with the learned potential PET-OMat", "space_group": "P-42m", "cell": {"a": 5.898, "c": 11.904}, "sites": [["Ag", "1a", 0, 0, 0], ["In", "4m", 0, 0.5, 0.257], ["Al", "1b", 0.5, 0.5, 0.5], ["Se", "4n", 0.2449, 0.2449, 0.4009], ["Se", "4n", 0.2648, 0.2648, 0.8723]]}}, "notes_on_the_results": {"notes": ["Through its 4 Se, Ag shares corners with 8 In. Through its 4 Se, In shares corners with 2 Ag, 4 In (In–Se–In 101 to 107°) and 2 Al. Through its 4 Se, Al shares corners with 8 In.", "The AgIn₅Se₈ in the mixture lies 6 meV per atom below a measured form, which is in space group P-42m (COD 1509418).", "No moments survive from a start with parallel spins.", "The band gap is indirect, from A to Γ. The least direct gap lies at Γ."], "on_the_method": {"known_error": "On compounds with a large volume per atom in our tests, it missed measured formation enthalpies by 0.06 eV per atom and volumes by 1.7% on average. Its competing phases and elements may have used any of our builds. Put on one zero, their energies agreed within 0.13 meV per atom in nine of ten, but about one magnetic run in fifty ended in another state."}}, "run_times": {"relaxation_and_ground_state": ["The learned potential PET-MAD, first guess at the structure, which DFT may not use (14 atoms): 21 s on 4 vCPUs (Intel Xeon).", "r²SCAN+rVV10 single point, 3 runs (14 atoms): from 22 s (100 k-points) to 26 s (128 k-points) on 4 vCPUs (AMD EPYC), summing to 74 s.", "r²SCAN+rVV10 relaxation (14 atoms, 75 k-points, 6 steps): 15 s on 16 vCPUs (AMD EPYC).", "r²SCAN+rVV10 single point with band energies (14 atoms, 64 k-points, bands at 59 k-points): 15 s on 16 vCPUs (AMD EPYC).", "r²SCAN+rVV10 single point with band energies (14 atoms, 64 k-points, bands at 14 k-points): 25 s on 4 vCPUs (AMD EPYC).", "Together these used 16 vCPU-minutes."]}}